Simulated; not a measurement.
{"formula": "V2Cr2C3", "space_group": "C2/m", "property": "shifts of the vibrations at Γ with pressure", "method": {"name": "harmonic modes at Γ, from force constants by displacements in r²SCAN, in cells with 2% less and more volume, with the shape and atoms relaxed, in the same magnetic order", "program": "The DFT code, with our own scripts for the modes and their slopes", "known_error": "In our only test on a metal, Sb, the slope was nearly twice the measured one, while in 14 insulators without moments, half of 62 measured slopes, all under 10 cm⁻¹ per GPa, were met within 0.4."}, "notes": ["A Grüneisen parameter is −d ln ν/d ln V, and a slope is that times the frequency over the bulk modulus, both at zero pressure and 0 K.", "In our tests on 20 non-magnetic metals in r²SCAN, 1.5 times the k-points along each axis changed the highest line's Grüneisen parameter by 3% or less in 18, and by 10 and 14% in the other two.", "In our tests, two codes' Grüneisen parameters differed by up to 0.15 for lines above 170 cm⁻¹, and mostly by up to 0.4 for those from 90 to 150, and none under 90 was compared.", "The cell's angles change too, so the axes' changes needn't add up to the volume's.", "The k-points can move a metal's low modes far: in our tests a denser mesh raised one by half in one metal, and made a large imaginary one real in another.", "The remaining notes are on the crystal's structure and ground state.", "r²SCAN puts the magnetic metals Cr, Fe and Co too low in energy beside many of their compounds, so one that has been made can seem unstable, most of all where that element is among its competing phases.", "r²SCAN can give a metal moments that are too large, or that the real one lacks, and can choose the wrong order."], "caution": "Some of these results are doubtful; see the notes after them.", "structure": {"cell": {"a": 9.63, "b": 2.913, "c": 5.001, "beta": 101.41}, "sites": [["V", "4i", 0.3754, 0, 0.1123], ["Cr", "4i", 0.1389, 0, 0.3634], ["C", "2a", 0, 0, 0], ["C", "4i", 0.2479, 0, 0.7474]], "relaxed_in": "r²SCAN", "starting_structure": "a calculated one from the Alexandria database"}, "values": {"highest_mode_slope_cm-1_per_GPa": 5.1, "highest_mode_gruneisen_parameter": 1.37, "least_gruneisen_parameter_of_modes_from_50_cm-1": 0.42, "modes": [{"frequency_cm-1": 205, "symmetry": "Ag", "allowed_in": "Raman", "gruneisen_parameter": 1.64, "slope_cm-1_per_GPa": 1.7, "kinetic_energy_and_motion": "Cr 87%"}, {"frequency_cm-1": 233, "symmetry": "Bu", "allowed_in": "infrared", "gruneisen_parameter": 2.1, "slope_cm-1_per_GPa": 2.5, "kinetic_energy_and_motion": "Cr 50%, V 45%"}, {"frequency_cm-1": 234, "symmetry": "Au", "allowed_in": "infrared", "gruneisen_parameter": 1.31, "slope_cm-1_per_GPa": 1.6, "kinetic_energy_and_motion": "V 50%, Cr 49%"}, {"frequency_cm-1": 244, "symmetry": "Bg", "allowed_in": "Raman", "gruneisen_parameter": 1.58, "slope_cm-1_per_GPa": 2.0, "kinetic_energy_and_motion": "V 64%, Cr 35%"}, {"frequency_cm-1": 255, "symmetry": "Ag", "allowed_in": "Raman", "gruneisen_parameter": 1.06, "slope_cm-1_per_GPa": 1.4, "kinetic_energy_and_motion": "V 66%, Cr 31%"}, {"frequency_cm-1": 272, "symmetry": "Bg", "allowed_in": "Raman", "gruneisen_parameter": 0.42, "slope_cm-1_per_GPa": 0.6, "kinetic_energy_and_motion": "Cr 61%, V 35%"}, {"frequency_cm-1": 319, "symmetry": "Ag", "allowed_in": "Raman", "gruneisen_parameter": 0.42, "slope_cm-1_per_GPa": 0.7, "kinetic_energy_and_motion": "Cr 54%, V 43%"}, {"frequency_cm-1": 322, "symmetry": "Bu", "allowed_in": "infrared", "gruneisen_parameter": 1.03, "slope_cm-1_per_GPa": 1.7, "kinetic_energy_and_motion": "V 51%, Cr 48%"}, {"frequency_cm-1": 385, "symmetry": "Ag", "allowed_in": "Raman", "gruneisen_parameter": 1.06, "slope_cm-1_per_GPa": 2.1, "kinetic_energy_and_motion": "V 75%, Cr 24%"}, {"frequency_cm-1": 569, "symmetry": "Bu", "allowed_in": "infrared", "gruneisen_parameter": 1.65, "slope_cm-1_per_GPa": 4.8, "kinetic_energy_and_motion": "C 86%; stretches V–C and Cr–C"}, {"frequency_cm-1": 598, "symmetry": "Au", "allowed_in": "infrared", "gruneisen_parameter": 1.37, "slope_cm-1_per_GPa": 4.2, "kinetic_energy_and_motion": "C 87%; stretches V–C"}, {"frequency_cm-1": 609, "symmetry": "Bu", "allowed_in": "infrared", "gruneisen_parameter": 1.28, "slope_cm-1_per_GPa": 4.0, "kinetic_energy_and_motion": "C 87%; stretches Cr–C"}, {"frequency_cm-1": 622, "symmetry": "Ag", "allowed_in": "Raman", "gruneisen_parameter": 1.26, "slope_cm-1_per_GPa": 4.0, "kinetic_energy_and_motion": "C 93%; stretches V–C and Cr–C"}, {"frequency_cm-1": 648, "symmetry": "Bg", "allowed_in": "Raman", "gruneisen_parameter": 1.11, "slope_cm-1_per_GPa": 3.7, "kinetic_energy_and_motion": "C 95%; stretches Cr–C and V–C"}, {"frequency_cm-1": 668, "symmetry": "Au", "allowed_in": "infrared", "gruneisen_parameter": 1.03, "slope_cm-1_per_GPa": 3.5, "kinetic_energy_and_motion": "C 97%; stretches V–C and Cr–C"}, {"frequency_cm-1": 688, "symmetry": "Bu", "allowed_in": "infrared", "gruneisen_parameter": 1.09, "slope_cm-1_per_GPa": 3.8, "kinetic_energy_and_motion": "C 92%; stretches Cr–C and V–C"}, {"frequency_cm-1": 720, "symmetry": "Ag", "allowed_in": "Raman", "gruneisen_parameter": 1.15, "slope_cm-1_per_GPa": 4.2, "kinetic_energy_and_motion": "C 97%; stretches V–C and Cr–C"}, {"frequency_cm-1": 732, "symmetry": "Bu", "allowed_in": "infrared", "gruneisen_parameter": 1.37, "slope_cm-1_per_GPa": 5.1, "kinetic_energy_and_motion": "C 99%; stretches V–C"}], "bulk_modulus_GPa": 197, "percent_change_of_axes_for_1_percent_of_volume": {"a": 0.35, "b": 0.32, "c": 0.36}}, "ground_state": {"method": "r²SCAN", "program": "dft", "energy_above_hull_meV_per_atom": 37, "magnetic_order": "antiferromagnetic"}, "notes_on_the_results": {"notes": ["If it's really a metal, free electrons largely hide the infrared lines.", "A separate calculation of its harmonic spectrum, by frozen waves, found no imaginary mode at its own wavevectors."]}, "run_times": {"this_property": ["r²SCAN relaxation in a fixed cell, 7 runs (7 atoms, 1,280 k-points, spin-polarised): from 27 s (3 steps) to 68 s (5 steps) on 16 vCPUs (AMD EPYC), summing to 5.2 min.", "r²SCAN finite-difference Γ-point phonons with their ground state, 3 runs (7 atoms, 1,280 k-points, spin-polarised): 11 to 57 min each on 16 vCPUs, summing to 1.7 h.", "Together these used 28 vCPU-hours."]}}